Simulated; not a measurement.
{"formula": "La6CSe3S2", "space_group": "C2/m", "property": "band gap", "method": {"name": "HSE06, without phonons or spin–orbit coupling", "program": "dft", "known_error": "In our tests HSE06 closed several narrow gaps, of up to 0.3 eV, and an optical one of 0.75 eV. A zero can also be false where the real crystal has a lower symmetry."}, "notes": ["The calculation keeps the crystal's symmetry, so it could miss a gap that needs orbitals or charges to order, or atoms to pair."], "structure": {"cell": {"a": 7.211, "b": 12.483, "c": 7.345, "beta": 109.1}, "sites": [["La", "4i", 0.2369, 0, 0.7755], ["La", "8j", 0.2297, 0.156, 0.2213], ["C", "2a", 0, 0, 0], ["Se", "2d", 0, 0.5, 0.5], ["Se", "4h", 0, 0.1723, 0.5], ["S", "4g", 0, 0.3341, 0]], "relaxed_in": "r²SCAN+rVV10", "starting_structure": "a calculated one from the Alexandria database"}, "values": {"band_gap_eV": 0.0}, "ground_state": {"method": "r²SCAN+rVV10", "program": "dft", "energy_above_hull_meV_per_atom": 0, "band_gap_eV": 0.0, "magnetic_order": "none"}, "run_times": {"this_property": ["HSE06 single point with band energies (12 atoms, 63 k-points, bands at 12 k-points): 48 s on 16 vCPUs (AMD EPYC)."]}}